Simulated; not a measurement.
{"series": "Crystals in Pnma with 4 Si, 4 Y and 4 X in the primitive cell: Hall coefficients", "what_changes": "the element X, and at times its site or the structure's type", "about": "These values are gathered from the members' own records, and the series may have further members that aren't given here. A pair of members is compared in the methods that have both. The methods disagree on it if two put it in opposite orders, each by more than any stated margin, and it's otherwise too close to tell if one is within that margin. Signs are counted likewise. A percentage is null where the mean size is within the margin. Agreement between methods doesn't show that they're right.", "quantities": [{"quantity": "the mean weak-field Hall coefficient at 295 K, for equal mean free paths, in 1e-10 m³/C", "methods_and_checks": ["Plane-wave PAW DFT, on perfect crystals at zero pressure, some of which may really be disordered, or stable only at another pressure or temperature. The main method is r²SCAN. Every method takes the main one's 0 K lattice. The transport is semiclassical, and the scattering isn't calculated: all states are assumed to have equal paths. The mean is a third of the Hall tensor's trace, and is negative for electrons. Our Hall coefficients missed their lab check, which was fixed beforehand for equal paths. In 15 nonmagnetic compounds at room temperature, two of them silicides and none an aluminide, the main method's differed from the measured ones by a median 59%, with one sign wrong, and 5 of 14 elements' signs were wrong too. For equal times the compounds' differed by 57%, with no sign wrong. With the phonons' own scattering they differed by 39%, with no sign wrong, in the 14 that gave a value. Most of the measurements are of films or were read off figures, and three doubtful ones were left out. Other studies of three of our worst misses, which we looked for only afterwards, differ from those used by up to tenfold and lie nearer to ours, so these figures may overstate our errors up to twofold."], "members": [{"member": "YNiSi (Pnma)", "note": "In HSE06 the program warned of a possible lower state, with a gap or unpaired spins, though true metals can get that warning too. None was searched for. In r²SCAN its ρλ differs 2.4-fold between directions, so a polycrystal's Hall coefficient can lie far from this mean.", "r²SCAN": 2.0, "PBEsol": 2.02, "LAK": 2.04, "HSE06": 2.12, "r²SCAN with spin–orbit coupling": 1.97}, {"member": "YRuSi (Pnma)", "note": "In HSE06 the program warned of a possible lower state, with a gap or unpaired spins, though true metals can get that warning too. None was searched for. In r²SCAN its ρλ differs 2.6-fold between directions, so a polycrystal's Hall coefficient can lie far from this mean.", "r²SCAN": 6.39, "PBEsol": 5.77, "LAK": 6.65, "HSE06": 8.22, "r²SCAN with spin–orbit coupling": 6.5}, {"member": "YRhSi (Pnma)", "note": "In HSE06 the program warned of a possible lower state, with a gap or unpaired spins, though true metals can get that warning too. None was searched for. In r²SCAN its bands' parts of the mean Hall coefficient for equal paths nearly cancel, so unequal scattering could change even its sign.", "r²SCAN": 0.274, "PBEsol": 0.471, "LAK": 0.29, "HSE06": -0.086, "r²SCAN with spin–orbit coupling": 0.382}, {"member": "YIrSi (Pnma)", "note": "The mean Hall coefficient's sign depends on the scattering: r²SCAN's for equal paths is the opposite of that for equal times, and so may be wrong. In r²SCAN its bands' parts of the mean Hall coefficient for equal paths nearly cancel, so unequal scattering could change even its sign.", "r²SCAN": -1.05, "PBEsol": -0.619, "LAK": -1.41, "HSE06": -3.63, "r²SCAN with spin–orbit coupling": -0.985}, {"member": "YPtSi (Pnma)", "note": "In HSE06 the program warned of a possible lower state, with a gap or unpaired spins, though true metals can get that warning too. None was searched for. For a field along at least one axis, the Hall coefficient's sign depends on the scattering. In r²SCAN its ρλ differs 2.2-fold between directions, so a polycrystal's Hall coefficient can lie far from this mean.", "r²SCAN": 1.93, "PBEsol": 1.91, "LAK": 1.98, "HSE06": 2.3, "r²SCAN with spin–orbit coupling": 2.04}], "agreement": {"margin": 0.05, "all methods": {"on_each_member's_sign": {"agree": 4, "disagree": 1}, "on_each_pair's_order": {"agree": 9, "disagree": 1}}, "PBEsol against r²SCAN": {"on_each_member's_sign": {"agree": 5, "disagree": 0}, "on_each_pair's_order": {"agree": 10, "disagree": 0}, "mean_difference": 0.0016, "mean_absolute_difference_as_percent_of_the_mean_size": 11.1, "mean_absolute_difference_in_changes_between_members_as_percent_of_their_mean_size": 14.0}, "LAK against r²SCAN": {"on_each_member's_sign": {"agree": 5, "disagree": 0}, "on_each_pair's_order": {"agree": 10, "disagree": 0}, "mean_difference": 0.0012, "mean_absolute_difference_as_percent_of_the_mean_size": 6.2, "mean_absolute_difference_in_changes_between_members_as_percent_of_their_mean_size": 7.7}, "HSE06 against r²SCAN": {"on_each_member's_sign": {"agree": 4, "disagree": 1}, "on_each_pair's_order": {"agree": 9, "disagree": 1}, "mean_difference": -0.124, "mean_absolute_difference_as_percent_of_the_mean_size": 45.2, "mean_absolute_difference_in_changes_between_members_as_percent_of_their_mean_size": 57.5}, "r²SCAN with spin–orbit coupling against r²SCAN": {"on_each_member's_sign": {"agree": 5, "disagree": 0}, "on_each_pair's_order": {"agree": 9, "disagree": 1}, "mean_difference": 0.0726, "mean_absolute_difference_as_percent_of_the_mean_size": 3.6, "mean_absolute_difference_in_changes_between_members_as_percent_of_their_mean_size": 2.0}}}, {"quantity": "the mean weak-field Hall coefficient at 295 K, for equal relaxation times, in 1e-10 m³/C", "methods_and_checks": ["Plane-wave PAW DFT, on perfect crystals at zero pressure, some of which may really be disordered, or stable only at another pressure or temperature. The main method is r²SCAN. Every method takes the main one's 0 K lattice. The transport is semiclassical, and the scattering isn't calculated: all states are assumed to have equal times. The mean is a third of the Hall tensor's trace, and is negative for electrons. Our Hall coefficients missed their lab check, which was fixed beforehand for equal paths. In 15 nonmagnetic compounds at room temperature, two of them silicides and none an aluminide, the main method's differed from the measured ones by a median 59%, with one sign wrong, and 5 of 14 elements' signs were wrong too. For equal times the compounds' differed by 57%, with no sign wrong. With the phonons' own scattering they differed by 39%, with no sign wrong, in the 14 that gave a value. Most of the measurements are of films or were read off figures, and three doubtful ones were left out. Other studies of three of our worst misses, which we looked for only afterwards, differ from those used by up to tenfold and lie nearer to ours, so these figures may overstate our errors up to twofold."], "members": [{"member": "YNiSi (Pnma)", "note": "In HSE06 the program warned of a possible lower state, with a gap or unpaired spins, though true metals can get that warning too. None was searched for. In r²SCAN its ρλ differs 2.4-fold between directions, so a polycrystal's Hall coefficient can lie far from this mean.", "r²SCAN": 2.51, "PBEsol": 2.46, "LAK": 2.55, "HSE06": 2.68, "r²SCAN with spin–orbit coupling": 2.58}, {"member": "YRuSi (Pnma)", "note": "In HSE06 the program warned of a possible lower state, with a gap or unpaired spins, though true metals can get that warning too. None was searched for. In r²SCAN its ρλ differs 2.6-fold between directions, so a polycrystal's Hall coefficient can lie far from this mean.", "r²SCAN": 4.42, "PBEsol": 3.79, "LAK": 4.39, "HSE06": 5.95, "r²SCAN with spin–orbit coupling": 4.72}, {"member": "YRhSi (Pnma)", "note": "In HSE06 the program warned of a possible lower state, with a gap or unpaired spins, though true metals can get that warning too. None was searched for. In r²SCAN its bands' parts of the mean Hall coefficient for equal paths nearly cancel, so unequal scattering could change even its sign.", "r²SCAN": 0.072, "PBEsol": -0.222, "LAK": 0.148, "HSE06": 0.547, "r²SCAN with spin–orbit coupling": 0.119}, {"member": "YIrSi (Pnma)", "note": "The mean Hall coefficient's sign depends on the scattering: r²SCAN's for equal paths is the opposite of that for equal times, and so may be wrong. In r²SCAN its bands' parts of the mean Hall coefficient for equal paths nearly cancel, so unequal scattering could change even its sign.", "r²SCAN": 0.452, "PBEsol": 0.025, "LAK": 0.398, "HSE06": 1.38, "r²SCAN with spin–orbit coupling": 0.855}, {"member": "YPtSi (Pnma)", "note": "In HSE06 the program warned of a possible lower state, with a gap or unpaired spins, though true metals can get that warning too. None was searched for. For a field along at least one axis, the Hall coefficient's sign depends on the scattering. In r²SCAN its ρλ differs 2.2-fold between directions, so a polycrystal's Hall coefficient can lie far from this mean.", "r²SCAN": 3.88, "PBEsol": 3.77, "LAK": 3.85, "HSE06": 3.54, "r²SCAN with spin–orbit coupling": 3.32}], "agreement": {"margin": 0.05, "all methods": {"on_each_member's_sign": {"agree": 3, "disagree": 1, "too_close_to_tell": 1}, "on_each_pair's_order": {"agree": 9, "disagree": 0, "too_close_to_tell": 1}}, "PBEsol against r²SCAN": {"on_each_member's_sign": {"agree": 3, "disagree": 1, "too_close_to_tell": 1}, "on_each_pair's_order": {"agree": 9, "disagree": 0, "too_close_to_tell": 1}, "mean_difference": -0.302, "mean_absolute_difference_as_percent_of_the_mean_size": 13.3, "mean_absolute_difference_in_changes_between_members_as_percent_of_their_mean_size": 12.2}, "LAK against r²SCAN": {"on_each_member's_sign": {"agree": 5, "disagree": 0}, "on_each_pair's_order": {"agree": 10, "disagree": 0}, "mean_difference": 0.0004, "mean_absolute_difference_as_percent_of_the_mean_size": 2.0, "mean_absolute_difference_in_changes_between_members_as_percent_of_their_mean_size": 2.7}, "HSE06 against r²SCAN": {"on_each_member's_sign": {"agree": 5, "disagree": 0}, "on_each_pair's_order": {"agree": 10, "disagree": 0}, "mean_difference": 0.553, "mean_absolute_difference_as_percent_of_the_mean_size": 30.4, "mean_absolute_difference_in_changes_between_members_as_percent_of_their_mean_size": 37.1}, "r²SCAN with spin–orbit coupling against r²SCAN": {"on_each_member's_sign": {"agree": 5, "disagree": 0}, "on_each_pair's_order": {"agree": 10, "disagree": 0}, "mean_difference": 0.052, "mean_absolute_difference_as_percent_of_the_mean_size": 12.2, "mean_absolute_difference_in_changes_between_members_as_percent_of_their_mean_size": 18.0}}}, {"quantity": "the transverse magnetoresistance at 295 K, in 10 T and for a path of 10 nm, in %", "methods_and_checks": ["Plane-wave PAW DFT, on perfect crystals at zero pressure, some of which may really be disordered, or stable only at another pressure or temperature. The main method is r²SCAN. Every method takes the main one's 0 K lattice. The transport is semiclassical, and the scattering isn't calculated: all states are assumed to have equal paths. It's a mean over three axes at right angles, and has no lab check."], "members": [{"member": "YNiSi (Pnma)", "note": "In HSE06 the program warned of a possible lower state, with a gap or unpaired spins, though true metals can get that warning too. None was searched for.", "r²SCAN": 2.3, "PBEsol": 2.4, "LAK": 2.2, "HSE06": 2.2, "r²SCAN with spin–orbit coupling": 3.1}, {"member": "YRuSi (Pnma)", "note": "In HSE06 the program warned of a possible lower state, with a gap or unpaired spins, though true metals can get that warning too. None was searched for.", "r²SCAN": 1.4, "PBEsol": 1.6, "LAK": 1.3, "HSE06": 1.3, "r²SCAN with spin–orbit coupling": 1.8}, {"member": "YRhSi (Pnma)", "note": "In HSE06 the program warned of a possible lower state, with a gap or unpaired spins, though true metals can get that warning too. None was searched for.", "r²SCAN": 0.5, "PBEsol": 0.63, "LAK": 0.49, "HSE06": 0.43, "r²SCAN with spin–orbit coupling": 1.2}, {"member": "YIrSi (Pnma)", "r²SCAN": 0.44, "PBEsol": 0.47, "LAK": 0.45, "HSE06": 0.62, "r²SCAN with spin–orbit coupling": 0.89}, {"member": "YPtSi (Pnma)", "note": "In HSE06 the program warned of a possible lower state, with a gap or unpaired spins, though true metals can get that warning too. None was searched for.", "r²SCAN": 2.4, "PBEsol": 2.4, "LAK": 2.5, "HSE06": 2.5, "r²SCAN with spin–orbit coupling": 2.9}], "agreement": {"margin": 0.01, "all methods": {"on_each_member's_sign": {"agree": 5, "disagree": 0}, "on_each_pair's_order": {"agree": 8, "disagree": 2}}, "PBEsol against r²SCAN": {"on_each_member's_sign": {"agree": 5, "disagree": 0}, "on_each_pair's_order": {"agree": 9, "disagree": 0, "too_close_to_tell": 1}, "mean_difference": 0.092, "mean_absolute_difference_as_percent_of_the_mean_size": 6.5, "mean_absolute_difference_in_changes_between_members_as_percent_of_their_mean_size": 8.7}, "LAK against r²SCAN": {"on_each_member's_sign": {"agree": 5, "disagree": 0}, "on_each_pair's_order": {"agree": 10, "disagree": 0}, "mean_difference": -0.02, "mean_absolute_difference_as_percent_of_the_mean_size": 4.5, "mean_absolute_difference_in_changes_between_members_as_percent_of_their_mean_size": 8.9}, "HSE06 against r²SCAN": {"on_each_member's_sign": {"agree": 5, "disagree": 0}, "on_each_pair's_order": {"agree": 9, "disagree": 1}, "mean_difference": 0.002, "mean_absolute_difference_as_percent_of_the_mean_size": 7.8, "mean_absolute_difference_in_changes_between_members_as_percent_of_their_mean_size": 13.3}, "r²SCAN with spin–orbit coupling against r²SCAN": {"on_each_member's_sign": {"agree": 5, "disagree": 0}, "on_each_pair's_order": {"agree": 9, "disagree": 1}, "mean_difference": 0.57, "mean_absolute_difference_as_percent_of_the_mean_size": 40.5, "mean_absolute_difference_in_changes_between_members_as_percent_of_their_mean_size": 18.4}}}]}